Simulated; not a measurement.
{"formula": "Rb2Cd(SeO3)2", "space_group": "R-3m", "property": "point defect", "of": {"defect": "Cl on O's site"}, "method": {"name": "r²SCAN supercell at one k-point, searched from several starting structures in PBEsol, corrected for its size, and set against HSE06's band edges", "program": "VASP 6.6.1, with our DFT code for the band edges and the permittivity, and pydefect 0.10.1 for the correction"}, "notes": ["Charges from +1 to −1 were calculated, in a supercell of 66 atoms whose images lie 11.0 Å apart. There, at one mean-value k-point, away from Γ, VASP relaxed eight defect structures with PBEsol, and then, with r²SCAN, the best at each charge that the defect held. A relaxation stops, often at its first step in the second functional, once it is predicted to gain under 4 meV more in the first or 8 meV in the second, and that gain is counted. One that runs out of steps may have up to 50 meV left. The size correction (after Kumagai and Oba) uses a static permittivity of 5.0 to 9.0 by axis.", "The remaining notes are on the crystal's structure and ground state.", "The gap in r²SCAN is typically 20 to 30% too narrow, by our tests."], "caution": "Some of these results are doubtful; see the notes after them.", "structure": {"cell": {"a": 5.756, "c": 19.718}, "sites": [["Rb", "6c", 0, 0, 0.1968], ["Cd", "3a", 0, 0, 0], ["Se", "6c", 0, 0, 0.3732], ["O", "18h", 0.1546, 0.8454, 0.5903]], "relaxed_in": "r²SCAN", "starting_structure": "a measured one from the Crystallography Open Database"}, "values": {"host_band_gap_eV": 5.45, "stable_charges": [1, 0, -1], "transition_levels": [{"charges": "+1/0", "above_valence_band_eV": 2.47, "below_conduction_band_eV": 2.98}, {"charges": "0/-1", "above_valence_band_eV": 3.64, "below_conduction_band_eV": 1.81}], "formation_energy_with_fermi_level_at_valence_band_top_eV": {"+1": -0.27, "0": 2.2, "-1": 5.84}, "formation_energy_with_fermi_level_in_mid_gap_eV": 2.2, "growth_for_these_energies": {"favours_the_defect": "most", "chemical_potentials_from_elements_at_0_K_eV": {"Cl": -1.2, "O": -1.14}, "in_equilibrium_with": ["Cl₂ gas at 1000 K and 1 bar", "elemental Se", "solid CdSeO₃ from the Materials Project", "solid Rb₄CdCl₆ from the Materials Project"]}, "unpaired_electrons": {"+1": 0, "0": 1, "-1": 0}, "capture_of_a_carrier": {"charge_before": 1, "captures": "electron", "zero_phonon_line_eV": 2.98, "relaxation_energy_eV": 1.44, "mean_phonon_energy_meV": 55, "huang_rhys_factor": 26.4, "classical_barrier_to_nonradiative_capture_eV": 0.41, "emission_peak_if_radiative_eV": 1.54, "emission_width_at_300_K_eV": 0.75}}, "ground_state": {"method": "r²SCAN", "program": "our DFT code", "energy_above_hull_meV_per_atom": 0, "magnetic_order": "none"}, "notes_on_the_results": {"notes": ["Aligned by the mean electrostatic potential, HSE06's valence-band top lies 0.63 eV below r²SCAN's, and its conduction-band bottom 0.37 eV above r²SCAN's, whose gap is 4.44 eV with the supercell's settings. Unless it is said below, a deep level stays put while those edges move, so its depth changes by that edge's shift.", "At a charge of +1, it has 1 Se at 2.28 Å, 1 Cd at 2.67 Å and 3 Rb at 3.07 to 3.25 Å, where O had 1 Se at 1.70 Å, 1 Cd at 2.33 Å and 3 Rb at 2.97 to 3.12 Å. At a charge of 0, with one unpaired electron and 47% of the atoms' spin on one Se, it has 1 Cd at 2.52 Å, 1 Se at 2.65 Å, 3 Rb at 2.98 to 3.16 Å and 3 O at 2.99 to 3.03 Å, where O had 1 Se at 1.70 Å, 1 Cd at 2.33 Å, 3 O at 2.67 to 3.09 Å and 3 Rb at 2.97 to 3.12 Å, and one Se atom has moved 0.7 Å away from the defect's site. At a charge of −1, it has 1 Cd at 2.47 Å, 1 Se at 2.91 Å, 3 Rb at 2.92 to 3.09 Å and 2 O at 2.98 Å, where O had 1 Se at 1.70 Å, 1 Cd at 2.33 Å, 2 O at 2.67 to 3.09 Å and 3 Rb at 2.97 to 3.12 Å, and lies 0.3 Å off the site, and one Se atom has moved 0.9 Å away from the defect's site.", "At a charge of +1 the defect can capture an electron from the conduction-band bottom, which frees 2.98 eV. The atoms then move, by 3.9 amu^½ Å in mass-weighted distance, and give 1.44 eV to phonons, so the emission peaks at 1.54 eV. Of that relaxation, 0.37 eV is the correction for the cell's size, mostly for the ions' polarisation beyond it. The motion and its forces are only those within the cell. By the forces that set off that motion, the phonons' mean energy is 55 meV, and so the Huang–Rhys factor is 26. That makes the band 0.66 eV wide at half its height in the cold, and 0.75 eV at 300 K. The two states' parabolas cross 0.41 eV up, which is the classical barrier to capture without light. Any error in HSE06's gap passes into these energies. Stiff modes rule the phonons' mean energy, so the Huang–Rhys factor is a lower bound. The electron is taken from its band's edge, though by this method it first traps itself in this crystal, by 0.82 eV, which would lower the zero-phonon line by as much. In our tests in GaN, this method's emission peaks were 0.15 to 0.9 eV too low.", "Cl₂ and O₂ are taken as no richer than at 1000 K and 1 bar, and all else is at 0 K. With the Fermi level less than 0.27 eV above the valence-band top its energy is below zero, so it would form until it had pushed the Fermi level back. The supercell's shape and volume were held, and the strain around this Cl reaches its images, so the formation energies may be too high or too low.", "Only the nearest neighbours are listed, so longer bonds may be left out. HSE06 often makes so wide a gap too narrow, by a few tenths of an eV or, in the widest, by over 2 eV, so levels may lie further from one edge or both than is given, and one just inside the true gap may be missed. The edges' error also passes into the formation energies of charged states, and of those with a shallow or localised carrier."], "on_the_method": {"known_error": "Twenty donors' levels were 0.15 eV from measured ones on average, but the seven deeper than 0.1 eV were 0.4 off and the worst 1.4; formation energies were 0.5 eV off for Schottky and Frenkel pairs, nearly all in halides, and a like calculation of neutral oxygen vacancies was 0.8 eV off."}}, "run_times": {"this_property": ["Our DFT code, r²SCAN single point (11 atoms, 4×4×4 k-mesh): 9 s on 4 vCPUs (Intel Xeon).", "Our DFT code, HSE06 single point with band energies (11 atoms, 36 k-points, bands at 3 k-points): 24 s on 16 vCPUs (Intel Xeon).", "Our DFT code, r²SCAN single point with band energies (11 atoms, 108 k-points, bands at 4 k-points): 11 s on 4 vCPUs (Intel Xeon).", "Our DFT code, r²SCAN DFPT Γ-point phonons, permittivity and Born charges with their ground state (11 atoms, 4×4×4 k-mesh, further k-points of its own for the field's response): 36 s on 16 vCPUs (Intel Xeon).", "pydefect, finite-size charge corrections, 8 runs: 2 to 3 s each on 4 vCPUs (AMD EPYC), summing to 21 s.", "Its runs, timed or not, include those on the perfect crystal, and any on an element, but not those behind its hull of competing phases."]}}